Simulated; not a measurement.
{"formula": "Ti4CuC2", "space_group": "Cmcm", "property": "orbital make-up of the electronic states", "method": {"name": "r²SCAN, with Löwdin's projections of the states", "program": "our DFT code", "known_error": "In our tests on 61 crystals, our DFT code and VASP agreed within 0.05 eV on a centre and 1 point on a share nine times in ten, but another choice of orbitals often changes a share by 10 to 60% of itself, and typically moves a centre by 0.1 eV, or by 0.3 for an early metal's d and 0.7 for a metal's p."}, "notes": ["Our DFT code projects the states on free atoms' orbitals, made orthogonal by Löwdin's method, and our own script averages over energy, so counts and shares are approximate.", "A shell's centre is the mean energy of the middle 80% of its filled states, over all its element's atoms, and its marks are the means around their 10% and 90% points. Its count includes its share of the bonds, so a formally empty shell has one too.", "Energies are from the Fermi level, and states are counted down to −12 eV, or −17 for Ti 3d and C 2p. A shell may have gaps between its marks, so its centre is a mean and needn't be a level. Weight in a distant band can pull a mark far out, and the centre too.", "Densities of states are of both spins, and are converged to about 5%, except beside narrow peaks and in dips. Those at the Fermi level are averaged over about 0.1 eV, so beside a steep edge they take in its tail.", "The rest of the states lies in shells that aren't named, such as most elements' outer s, or in no orbital, as between the atoms. Most metals' empty p shells aren't projected on, so their neighbours' counts and shares take in part of that weight."], "structure": {"cell": {"a": 3.107, "b": 10.372, "c": 10.967}, "sites": [["Ti", "4a", 0, 0, 0], ["Ti", "4c", 0, 0.4265, 0.25], ["Ti", "8f", 0, 0.2617, 0.6073], ["Cu", "4c", 0, 0.1132, 0.25], ["C", "8f", 0, 0.3649, 0.0596]], "relaxed_in": "r²SCAN", "starting_structure": "a calculated one from the Alexandria database"}, "values": {"filled_shells": {"Ti 3d": {"electrons_per_atom": 2.8, "centre_eV": -2.05, "lower_mark_eV": -5.7, "upper_mark_eV": -0.3}, "Cu 3d": {"electrons_per_atom": 9.6, "centre_eV": -3.63, "lower_mark_eV": -4.1, "upper_mark_eV": -2.9}, "C 2p": {"electrons_per_atom": 3.4, "centre_eV": -3.16, "lower_mark_eV": -4.7, "upper_mark_eV": -1.9}}, "states_at_the_fermi_level_per_eV_per_atom": 0.53, "mean_states_per_eV_per_atom_in_ranges_from_the_fermi_level": {"−1.5 to 0 eV": 0.66, "−0.3 to 0 eV": 0.6, "0 to 0.3 eV": 0.49, "0 to 1.5 eV": 0.56}, "shares_at_the_fermi_level_percent": {"Ti 3d": 81, "Cu 3d": 5, "C 2p": 4, "the rest": 10}, "states_at_the_fermi_level_per_eV_per_atom_of_its_element": {"Ti 3d": 0.74, "Cu 3d": 0.18, "C 2p": 0.075}}, "ground_state": {"method": "r²SCAN", "program": "our DFT code", "energy_above_hull_meV_per_atom": 48, "magnetic_order": "none"}, "notes_on_the_results": {"notes": ["Within 1.5 eV of the Fermi level the density of states, per eV and atom and averaged over about 0.1 eV, is highest (1.05) at −0.95 eV. It stays above half of that from −1.13 to +0.03 eV. Within 1.5 eV of the Fermi level it is lowest (0.081) at the lower end of that range."]}, "run_times": {"this_property": ["Our DFT code, r²SCAN single point with density of states (14 atoms, 576 k-points, 2,904-point k-mesh for the density of states): 65 s on 16 vCPUs (Intel Xeon)."]}}